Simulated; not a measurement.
{"reaction": "[Ru(C₂H₇NO)(H₂O)₄]²⁺ + C₂H₇NO ⇌ [Ru(C₂H₇NO)₂(H₂O)₂]²⁺ + 2 H₂O", "what": "Binding of C₂H₇NO, to give Ru(II) with 2 × ethanolamine, at a net charge of +2", "ligand": {"name": "ethanolamine", "as_a_neutral_molecule": "C₂H₇NO", "SMILES_without_its_movable_protons,_and_with_its_donors_numbered": "[NH2:1]CC[O-:2]"}, "about": "An equilibrium in water at 25 °C and infinite dilution, of the sort that decides what wet etches, cleans and polishes dissolve and keep in solution. A complex here has one central atom, and is given in its lowest form found, with whatever number of bound waters that has. Ions and ligands are crossed to fill series, so many of these species would really precipitate, polymerise or react further, or form too slowly to be seen, and none of that is considered.", "series": ["Binding of C₂H₇NO, to give M(II) with 2 × ethanolamine, at a net charge of +2", "Binding of L, with a charge of 0, to give Ru(II) with 2 × L, at a net charge of +2", "Binding of C₂H₇NO, to give Ru(II) with n × ethanolamine, at a net charge of +2"], "method": {"solvent": "There are two models of the water, both inside a continuum. The fuller one gives each solute 12 explicit outer waters, beyond any that are bound to its centre. The other has no outer waters. The continuum has no hydrogen bonds, and hydrates small or highly charged ions too weakly, so without outer waters a reaction that neutralises charge is often too favourable by many powers of ten.", "structures": "The learned potential OrbMol-v2, with a cheap continuum and corrections from DFT, searched the number of bound waters, the donors, the protons' places, the shape and the conformation. The lowest forms were then relaxed in B3LYP-D4 by PySCF, in C-PCM water with SMD's radii, with def2-SVP on H to F, def2-TZVP on heavier atoms (less the main groups' f functions), and diffuse functions on N, chalcogens and halogens. They were ranked by their free energy in ωB97M-V, the main method, less 8 kJ/mol for each bound water, which is our estimate of its gain from outer waters. The lowest was given outer waters, as were any close second and any likely form with one or two more bound waters, which may last only among outer ones. The lowest of those was then taken, by that method and the potential's vibrations, or by DFT's own where those were in doubt. It's used in every method. The model with no outer waters uses the form from which that cluster was begun, which needn't be its own lowest. Except under its clusters, a species is described below as it is with no outer waters.", "outer_waters": "The learned potential searched about 250 arrangements of the outer waters on that form, and B3LYP-D4 relaxed the whole of the likeliest cluster in which the solute keeps its protons and ligands. Its vibrations are from one-sided differences of DFT's forces, less the potential's estimate of their anharmonic error. A solute X has the chemical potential of X(H₂O)₁₂, less that of (H₂O)₁₂ at a twelfth of the liquid's concentration. One minimum so stands for the liquid's many arrangements. Bound waters may come off as it relaxes, which leaves more than 12 outer ones, and those further ones are subtracted at water's own chemical potential. The solute's conformation isn't searched again among the waters, so it may keep an inner hydrogen bond that they would really open. A free ligand, or an ion with only water's ligands, usually has the mean of two or three independent searches. Any CCSD(T) value with outer waters is ωB97M-V's, plus what CCSD(T) changes in the reaction without them, in which each proton is for this counted as H₃O⁺ less H₂O. There is none if a species has another form among the waters.", "free_energies": "All methods share the terms for nuclear motion: a rigid rotor with B3LYP-D4's unscaled harmonic vibrations, from differences of its forces, with Grimme's free-rotor entropy for modes under about 100 cm⁻¹. Small imaginary wavenumbers, which waters' nearly free turns often give, count as real. The terms include the spin's multiplicity and the symmetry number, which for a complex and its clusters is that of its donors on the nearest ideal polyhedron, halved if it's chiral and its ligand isn't. A linear complex has the whole molecule's, if that is larger. Other forms, conformers and orbital degeneracy aren't counted. Solutes are at 1 mol/L, and water is the pure liquid.", "energies": "Final energies are single points by PySCF, in the def2-TZVPD basis with density fitting, in SMD's continuum of water at 25 °C, with SMD18's radii for Br and I and at least 2 Å for each metal. Elements past Kr have def2's scalar-relativistic core potentials, and there is no other relativity, no spin–orbit coupling and no counterpoise correction. The second continuum is C-PCM, with 1.2 times the van der Waals radii (1.32 Å for H, and at least 2.4 Å for metals) and no surface tensions. The values in a vacuum are on the same structures. There most ions with two or more negative charges don't bind their last electrons, which only the basis holds in. CCSD(T) is a composite estimate of its basis limit in a vacuum, with ωB97M-V's solvation energy added: Hartree–Fock in quadruple zeta, MP2's correlation extrapolated from triple and quadruple zeta (both by PySCF), and Psi4's DLPNO-CCSD(T) less its local MP2 in triple zeta, with its normal cut-offs, but for a tight one on pairs and looser ones on triples. The bases are jun-cc-pV(n+d)Z for H, B to F and Al to Cl, cc-pwCVnZ for the d block, and aug-cc-pwCVnZ less its highest diffuse shell for the heavier p block, with core potentials from Cu on. The d block's outer cores and the heavier p block's d shells are correlated, and other cores are frozen. On 14 small reactions of ours, the local approximation was 0.014 eV (0.6% of their mean size) from canonical CCSD(T) on average, and at most 0.04 eV (3%), and bound every complex a little too weakly. ", "water": "With outer waters, a water molecule's chemical potential is the step from (H₂O)₁₂ to (H₂O)₁₃, by the means of about 16 searches of each. Without them, it's that of one molecule in the continuum, at 55.34 mol/L.", "properties": "Charges, spins and Wiberg's bond orders are of ωB97M-V's orbitals in SMD, in intrinsic atomic orbitals that are built on the free atoms' Hartree–Fock orbitals. The frontier levels are that calculation's too, where the lowest empty one is often a diffuse state, and the dipole is about the centre of mass.", "tests": "Of 464 species that were searched again with twice the starts, 13 came out over 14 kJ/mol lower with outer waters, which is 2.5 powers of ten in a constant, and 13 as much higher. The largest fall was 25 kJ/mol. Of 925 searches of outer waters on ions that had several, 1 ended over 25 kJ/mol above their middle one, or the lower of two. Such a stray is left out, but wouldn't be noticed in a complex with a ligand, which nearly always has only one. In 189 reactions with no outer waters, ωB97M-V/def2-QZVPPD was 2.9 kJ/mol from the main method on average (4.2% of their free energies' mean size). In 189 reactions with no outer waters, ωB97M-V by Psi4 was 0.9 kJ/mol from the main method on average (1.3% of their free energies' mean size).", "runs": "The runs below include those on rival forms, whose warnings needn't apply to the forms that are used."}, "results": [{"model": "with 12 outer waters", "equation": "[Ru(C₂H₇NO)(H₂O)₄]²⁺ + C₂H₇NO ⇌ [Ru(C₂H₇NO)₂(H₂O)₂]²⁺ + 2 H₂O", "known_error": "Against 553 binding constants that were measured, or follow from measured constants, ωB97M-V's values with 12 outer waters were 2.5 powers of ten off on average (50% of their mean size), with a mean error of +1.8. The other methods' average misses were: PBE0-D3(BJ) 3.3, r²SCAN-D4 2.9, CCSD(T) 2.5 (on 131). Between like-charged cases that differ only in the ion or the ligand, the 2741 changes were off by 67% of their measured mean size, and 92% of the 1754 of a power of ten or more had the right sign. Within one oxidation state, the 2708 changes were off by 67% of their measured mean size, and 92% of the 1736 of a power of ten or more had the right sign. The check of ωB97M-V, whose marks were 2 powers of ten, 50% and 85%, was missed. For the 172 with a ligand that we class, like this one, as binding by two donors, the mean error was +2.3, with a standard deviation of 1.8. For the 78 with this case's charges, the mean error was +2.4, with a standard deviation of 1.8. Too few have this ion or this ligand to give an error for those.", "scatter": "Independent searches of one solute's outer waters scatter by about 6 kJ/mol, which here is a standard deviation of about 1.5 in the value.", "log₁₀ K of binding": {"ωB97M-V": 10.0, "PBE0-D3(BJ)": 10.4, "r²SCAN-D4": 10.5, "CCSD(T)": 11.3}, "agreement": "The 4 methods agree in sign, and span 1.3, or 13% of ωB97M-V's value. They share the structures and the model of the water, whose errors aren't in that spread."}, {"model": "with no outer waters", "equation": "[Ru(C₂H₇NO)(H₂O)₄]²⁺ + C₂H₇NO ⇌ [Ru(C₂H₇NO)₂(H₂O)₂]²⁺ + 2 H₂O", "known_error": "Against 553 binding constants that were measured, or follow from measured constants, ωB97M-V's values with no outer waters were 9.3 powers of ten off on average (185% of their mean size), with a mean error of +9.3. The other methods' average misses were: PBE0-D3(BJ) 10.0, r²SCAN-D4 10.1, LC-ωPBE-D3(BJ) 10.4, CCSD(T) 9.1 (on 188). Between like-charged cases that differ only in the ion or the ligand, the 2741 changes were off by 121% of their measured mean size, and 93% of the 1754 of a power of ten or more had the right sign. Within one oxidation state, the 2708 changes were off by 120% of their measured mean size, and 93% of the 1736 of a power of ten or more had the right sign. The check of ωB97M-V, whose marks were 2 powers of ten, 50% and 85%, was missed. For the 172 with a ligand that we class, like this one, as binding by two donors, the mean error was +9.8, with a standard deviation of 4.6. For the 78 with this case's charges, the mean error was +4.3, with a standard deviation of 3.5. Too few have this ion or this ligand to give an error for those.", "log₁₀ K of binding": {"ωB97M-V": 11.4, "PBE0-D3(BJ)": 11.9, "r²SCAN-D4": 12.5, "LC-ωPBE-D3(BJ)": 12.1, "CCSD(T)": 12.7}, "agreement": "The 5 methods agree in sign, and span 1.3, or 11% of ωB97M-V's value. They share the structures and the model of the water, whose errors aren't in that spread.", "in_another_continuum": {"ωB97M-V in C-PCM": 13.3}}], "free_energy's_parts_kJ_per_mol": {"ωB97M-V energy in a vacuum": -95.3, "ωB97M-V SMD solvation": 34.1, "B3LYP-D4 nuclear motion, with spin and symmetry": -4.1, "total with no outer waters": -65.3, "ωB97M-V change to the model with outer waters": 8.0, "total with 12 outer waters": -57.3}, "species": [{"species": "[Ru(C₂H₇NO)(H₂O)₄]²⁺", "spin": "singlet", "spins_tried": ["singlet"], "coordination_number": 6, "shape": "octahedral", "opposite_each_other": ["H₂O and H₂O", "H₂O and alcohol OH of C₂H₇NO", "H₂O and amine N of C₂H₇NO"], "bonds_to_the_centre": [{"donor": "amine N of C₂H₇NO", "B3LYP-D4_lengths_Å": [2.092], "ωB97M-V_bond_orders": [0.45]}, {"donor": "alcohol OH of C₂H₇NO", "B3LYP-D4_lengths_Å": [2.13], "ωB97M-V_bond_orders": [0.3]}, {"donor": "H₂O", "B3LYP-D4_lengths_Å": [2.14, 2.143, 2.143, 2.19], "ωB97M-V_bond_orders": [0.29, 0.29, 0.29, 0.24]}], "ωB97M-V_charges_e": {"Ru": 0.88, "C₂H₇NO": 0.46, "H₂O, on average": 0.17}, "the_ligands'_movable_protons_are_on": {"alcohol O, bound to the centre": 1}, "most_positive_proton": {"on": "O", "ωB97M-V_charge_e": 0.436, "B3LYP-D4_bond_length_Å": 0.971}, "ωB97M-V_levels_eV": {"highest filled": -8.196, "lowest empty": 0.422}, "ωB97M-V_dipole_D": 3.4, "ωB97M-V_SMD_solvation_energy_kJ_per_mol": -848.3, "CCSD_T1_diagnostic": 0.0134, "B3LYP-D4_zero_point_energy_kJ_per_mol": 535.2, "symmetry_number": 1, "searched": {"relaxations by the learned potential": 528, "constitutions ranked by DFT": 24, "forms that DFT began to relax": 9}, "other_forms": [{"form": "[Ru(C₂H₇NO)(H₂O)₅]²⁺", "spin": "singlet", "shape": "octahedral", "donors": {"amine N of C₂H₇NO": 1, "H₂O": 5}, "the_ligands'_movable_protons_are_on": {"alcohol O": 1}, "free_energy_above_it_with_no_outer_waters_kJ_per_mol": {"ωB97M-V": 19.0, "PBE0-D3(BJ)": 17.0, "r²SCAN-D4": 16.0, "LC-ωPBE-D3(BJ)": 22.7}}], "forms_compared_with_outer_waters": {"about": "Each is from its own search, and as DFT left it. Their free energies are by ωB97M-V and the learned potential's vibrations, and are unsure by about 10 kJ/mol. ", "forms": [{"form": "[Ru(C₂H₇NO)(H₂O)₄]²⁺", "spin": "singlet", "shape": "octahedral", "donors": {"amine N of C₂H₇NO": 1, "alcohol OH of C₂H₇NO": 1, "H₂O": 4}, "the_ligands'_movable_protons_are_on": {"alcohol O, bound to the centre": 1}, "free_energy_kJ_per_mol": 0}, {"form": "[Ru(C₂H₇NO)(H₂O)₅]²⁺", "spin": "singlet", "shape": "octahedral", "donors": {"amine N of C₂H₇NO": 1, "H₂O": 5}, "the_ligands'_movable_protons_are_on": {"alcohol O": 1}, "free_energy_kJ_per_mol": 31}]}, "its_clusters_with_outer_waters": [{"hydrogen_bonds_given_to_the_outer_waters": 10, "hydrogen_bonds_taken_from_them": 4, "ωB97M-V_charge_on_them_e": 0.45, "B3LYP-D4_bonds_to_the_centre_Å": {"amine N of C₂H₇NO": [2.101], "alcohol OH of C₂H₇NO": [2.141], "H₂O": [2.141, 2.16, 2.171, 2.202]}, "ωB97M-V_chemical_potential_less_that_with_no_outer_waters_kJ_per_mol": -32.0}]}, {"species": "C₂H₇NO", "spin": "singlet", "the_ligands'_movable_protons_are_on": {"alcohol O": 1}, "most_positive_proton": {"on": "O", "ωB97M-V_charge_e": 0.397, "B3LYP-D4_bond_length_Å": 0.97}, "ωB97M-V_most_negative_donor's_charge_e": -0.72, "ωB97M-V_levels_eV": {"highest filled": -9.259, "lowest empty": 1.244}, "ωB97M-V_dipole_D": 1.69, "ωB97M-V_SMD_solvation_energy_kJ_per_mol": -39.8, "CCSD_T1_diagnostic": 0.0097, "B3LYP-D4_zero_point_energy_kJ_per_mol": 255.5, "symmetry_number": 1, "searched": {"relaxations by the learned potential": 132, "constitutions ranked by DFT": 2, "forms that DFT began to relax": 4}, "its_clusters_with_outer_waters": [{"hydrogen_bonds_given_to_the_outer_waters": 1, "hydrogen_bonds_taken_from_them": 3, "ωB97M-V_charge_on_them_e": -0.17, "ωB97M-V_chemical_potential_less_that_with_no_outer_waters_kJ_per_mol": 5.1}, {"hydrogen_bonds_given_to_the_outer_waters": 2, "hydrogen_bonds_taken_from_them": 3, "ωB97M-V_charge_on_them_e": -0.16, "ωB97M-V_chemical_potential_less_that_with_no_outer_waters_kJ_per_mol": 7.3}, {"hydrogen_bonds_given_to_the_outer_waters": 1, "hydrogen_bonds_taken_from_them": 2, "ωB97M-V_charge_on_them_e": -0.12, "ωB97M-V_chemical_potential_less_that_with_no_outer_waters_kJ_per_mol": 11.8}]}, {"species": "[Ru(C₂H₇NO)₂(H₂O)₂]²⁺", "spin": "singlet", "spins_tried": ["singlet"], "coordination_number": 6, "shape": "octahedral", "opposite_each_other": ["H₂O and alcohol OH of C₂H₇NO", "H₂O and amine N of C₂H₇NO", "alcohol OH of C₂H₇NO and amine N of C₂H₇NO"], "bonds_to_the_centre": [{"donor": "amine N of C₂H₇NO", "B3LYP-D4_lengths_Å": [2.09, 2.095], "ωB97M-V_bond_orders": [0.44, 0.44]}, {"donor": "alcohol OH of C₂H₇NO", "B3LYP-D4_lengths_Å": [2.135, 2.18], "ωB97M-V_bond_orders": [0.29, 0.24]}, {"donor": "H₂O", "B3LYP-D4_lengths_Å": [2.147, 2.199], "ωB97M-V_bond_orders": [0.28, 0.23]}], "ωB97M-V_charges_e": {"Ru": 0.8, "C₂H₇NO, on average": 0.44, "H₂O, on average": 0.16}, "the_ligands'_movable_protons_are_on": {"alcohol O, bound to the centre": 2}, "most_positive_proton": {"on": "O", "ωB97M-V_charge_e": 0.435, "B3LYP-D4_bond_length_Å": 0.971}, "ωB97M-V_levels_eV": {"highest filled": -8.092, "lowest empty": 0.555}, "ωB97M-V_dipole_D": 0.86, "ωB97M-V_SMD_solvation_energy_kJ_per_mol": -792.4, "CCSD_T1_diagnostic": 0.0136, "B3LYP-D4_zero_point_energy_kJ_per_mol": 670.9, "symmetry_number": 0.5, "searched": {"relaxations by the learned potential": 220, "constitutions ranked by DFT": 16, "forms that DFT began to relax": 9}, "other_forms": [{"form": "[Ru(C₂H₇NO)₂(H₂O)₃]²⁺", "spin": "singlet", "shape": "octahedral", "donors": {"amine N of C₂H₇NO": 2, "alcohol OH of C₂H₇NO": 1, "H₂O": 3}, "the_ligands'_movable_protons_are_on": {"alcohol O": 1, "alcohol O, bound to the centre": 1}, "free_energy_above_it_with_no_outer_waters_kJ_per_mol": {"ωB97M-V": 19.7, "PBE0-D3(BJ)": 13.6, "r²SCAN-D4": 17.3, "LC-ωPBE-D3(BJ)": 18.2}}, {"form": "[Ru(C₂H₇NO)₂(H₂O)₄]²⁺", "spin": "singlet", "shape": "octahedral", "donors": {"amine N of C₂H₇NO": 2, "H₂O": 4}, "the_ligands'_movable_protons_are_on": {"alcohol O": 2}, "free_energy_above_it_with_no_outer_waters_kJ_per_mol": {"ωB97M-V": 42.6, "PBE0-D3(BJ)": 35.2, "r²SCAN-D4": 38.8, "LC-ωPBE-D3(BJ)": 44.4}}], "B3LYP-D4_harmonic_wavenumbers_cm⁻¹": "78 87 99 106 121 126 134 140 145 188 193 254 278 311 321 342 368 383 388 459 468 503 512 516 562 571 587 635 680 714 732 874 877 892 893 1000 1007 1026 1028 1069 1070 1121 1125 1184 1187 1228 1233 1288 1289 1320 1322 1386 1388 1441 1442 1447 1450 1465 1466 1589 1590 1591 1596 3052 3058 3065 3065 3118 3122 3128 3132 3445 3447 3511 3515 3728 3747 3759 3767 3801 3819", "B3LYP-D4_atoms_Å": "Ru 0.000 0.000 0.000; N -1.379 -0.053 1.577; C -2.751 -0.072 1.007; C -2.784 -1.010 -0.179; O -1.745 -0.570 -1.091; H -1.297 0.730 2.232; H -1.234 -0.898 2.139; H -3.495 -0.391 1.753; H -2.999 0.950 0.686; H -2.574 -2.047 0.130; H -3.756 -0.970 -0.691; N -0.380 1.981 -0.546; C 0.689 2.446 -1.467; C 1.005 1.354 -2.465; O 1.352 0.172 -1.702; H -1.288 2.042 -1.020; H -0.443 2.625 0.248; H 0.391 3.362 -2.001; H 1.581 2.673 -0.864; H 1.852 1.639 -3.105; H 0.129 1.131 -3.096; O 1.689 0.556 1.204; O 0.447 -2.095 0.496; H 0.507 -2.681 -0.276; H 2.469 0.773 0.665; H 1.405 -0.595 -2.294; H 1.543 1.341 1.758; H 1.297 -2.198 0.954; H -1.608 -1.239 -1.781", "forms_compared_with_outer_waters": {"about": "Each is from its own search, and as DFT left it. Their free energies are by ωB97M-V and the learned potential's vibrations, and are unsure by about 10 kJ/mol. ", "forms": [{"form": "[Ru(C₂H₇NO)₂(H₂O)₂]²⁺", "spin": "singlet", "shape": "octahedral", "donors": {"amine N of C₂H₇NO": 2, "alcohol OH of C₂H₇NO": 2, "H₂O": 2}, "the_ligands'_movable_protons_are_on": {"alcohol O, bound to the centre": 2}, "free_energy_kJ_per_mol": 0}, {"form": "[Ru(C₂H₇NO)₂(H₂O)₄]²⁺", "spin": "singlet", "shape": "octahedral", "donors": {"amine N of C₂H₇NO": 2, "H₂O": 4}, "the_ligands'_movable_protons_are_on": {"alcohol O": 2}, "free_energy_kJ_per_mol": 18}, {"form": "[Ru(C₂H₇NO)₂(H₂O)₃]²⁺", "spin": "singlet", "shape": "octahedral", "donors": {"amine N of C₂H₇NO": 2, "alcohol OH of C₂H₇NO": 1, "H₂O": 3}, "the_ligands'_movable_protons_are_on": {"alcohol O": 1, "alcohol O, bound to the centre": 1}, "free_energy_kJ_per_mol": 20}]}, "its_clusters_with_outer_waters": [{"hydrogen_bonds_given_to_the_outer_waters": 9, "hydrogen_bonds_taken_from_them": 3, "ωB97M-V_charge_on_them_e": 0.37, "B3LYP-D4_bonds_to_the_centre_Å": {"amine N of C₂H₇NO": [2.094, 2.1], "alcohol OH of C₂H₇NO": [2.131, 2.202], "H₂O": [2.16, 2.2]}, "ωB97M-V_chemical_potential_less_that_with_no_outer_waters_kJ_per_mol": -34.1}], "the_first_cluster's_B3LYP-D4_atoms_Å": "Ru 0.000 0.000 0.000; N -1.104 -0.236 1.770; C -2.548 -0.240 1.430; C -2.754 -1.029 0.153; O -1.905 -0.439 -0.849; H -0.922 0.484 2.475; H -0.864 -1.120 2.228; H -3.154 -0.672 2.242; H -2.866 0.802 1.278; H -2.474 -2.086 0.297; H -3.804 -0.978 -0.175; N -0.457 2.031 -0.221; C 0.396 2.612 -1.287; C 0.498 1.640 -2.442; O 0.999 0.389 -1.923; H -1.444 2.146 -0.472; H -0.313 2.562 0.643; H -0.003 3.575 -1.645; H 1.394 2.792 -0.861; H 1.185 2.021 -3.213; H -0.490 1.466 -2.898; O 1.831 0.492 1.035; O 0.548 -2.125 0.159; H 0.049 -2.736 -0.447; H 2.607 0.506 0.430; H 0.896 -0.320 -2.628; H 1.746 1.397 1.436; H 1.498 -2.263 -0.076; H -1.914 -0.986 -1.682; O -1.819 -1.889 -3.063; H -0.954 -1.675 -3.501; H -2.509 -1.821 -3.740; O 0.714 -1.421 -3.797; H 1.067 -1.119 -4.669; H 1.201 -2.245 -3.551; O 0.231 -3.000 2.753; H 0.586 -3.899 2.931; H 0.365 -2.835 1.792; O 1.895 -3.664 -2.785; H 2.462 -3.320 -2.053; H 2.443 -4.287 -3.286; O 1.830 -0.872 3.479; H 1.277 -1.674 3.311; H 1.942 -0.474 2.588; O -0.606 -3.881 -1.536; H -1.177 -3.322 -2.104; H 0.226 -3.977 -2.049; O 3.131 -2.478 -0.654; H 3.454 -1.557 -0.812; H 3.775 -2.898 -0.064; O 0.270 1.210 4.288; H 0.833 0.410 4.113; H 0.426 1.446 5.214; O 1.206 2.788 2.274; H 0.874 2.329 3.087; H 1.901 3.389 2.580; O 3.540 0.175 -1.057; H 4.246 0.694 -1.468; H 2.708 0.359 -1.560; O 1.668 -0.549 -6.212; H 2.407 0.074 -6.122; H 0.998 -0.059 -6.715; O 1.209 -5.537 3.380; H 0.870 -6.237 2.800; H 2.174 -5.604 3.300"}], "run_times": ["a search by a learned potential (OrbMol-v2, with a cheap continuum), with single points by B3LYP-D4 in C-PCM water in PySCF, 3 runs (3 to 30 atoms): 18 to 368 s each on 8 vCPUs (AMD EPYC).", "relaxation of the likeliest forms by B3LYP-D4 in C-PCM water, in PySCF (27 atoms): 709 s on 8 vCPUs (AMD EPYC).", "a search by a learned potential (OrbMol-v2, with a cheap continuum), with single points and forces by B3LYP-D4 in C-PCM water in PySCF, 2 runs (27 to 30 atoms): 314 to 380 s each on 8 vCPUs (Intel Xeon).", "relaxation of the likeliest forms by B3LYP-D4 in C-PCM water, in PySCF, 2 runs (3 to 11 atoms): 17 to 141 s each on 4 vCPUs (AMD EPYC, Intel Xeon).", "vibrations by B3LYP-D4 in C-PCM water, in PySCF, 2 runs (3 to 11 atoms): 5 to 93 s each on 4 vCPUs (AMD EPYC).", "def2-TZVPD single points in PySCF, in four functionals in SMD water, and in ωB97M-V also in C-PCM and a vacuum, 9 runs (3 to 29 atoms): 11 to 1,216 s each on 4 vCPUs (AMD EPYC, Intel Xeon).", "vibrations by B3LYP-D4 in C-PCM water, in PySCF, 4 runs (24 to 32 atoms): 557 to 1,436 s each on 16 vCPUs (AMD EPYC, Intel Xeon).", "a search of outer waters by a learned potential (OrbMol-v2, with a cheap continuum), 8 runs (47 to 71 atoms): 714 to 1,632 s each on 32 vCPUs (AMD EPYC, Intel Xeon).", "relaxation with outer waters by B3LYP-D4 in C-PCM water, in PySCF, 6 runs (47 to 65 atoms): 538 to 1,474 s each on 16 vCPUs (AMD EPYC, Intel Xeon).", "def2-TZVPD single points in PySCF, in three functionals in SMD water, 5 runs (60 to 71 atoms): 711 to 1,375 s each on 32 vCPUs (AMD EPYC, Intel Xeon).", "vibrations with outer waters by B3LYP-D4 in C-PCM water, in PySCF, 9 runs (47 to 65 atoms): 1,372 to 2,512 s each on 32 vCPUs (AMD EPYC, Intel Xeon).", "def2-TZVPD single points in PySCF, in three functionals in SMD water, 3 runs (47 atoms): 525 to 558 s each on 16 vCPUs (AMD EPYC, Intel Xeon).", "a search by a learned potential (OrbMol-v2, with a cheap continuum), with single points and forces by B3LYP-D4 in C-PCM water in PySCF (35 atoms): 656 s on 16 vCPUs (AMD EPYC).", "relaxation of the likeliest forms by B3LYP-D4 in C-PCM water, in PySCF (35 atoms): 504 s on 16 vCPUs (AMD EPYC).", "def2-TZVPD single points in PySCF, in four functionals in SMD water, and in ωB97M-V also in C-PCM and a vacuum, 3 runs (32 to 35 atoms): 647 to 722 s each on 8 vCPUs (AMD EPYC).", "vibrations by B3LYP-D4 in C-PCM water, in PySCF (35 atoms): 918 s on 32 vCPUs (AMD EPYC).", "relaxation with outer waters by B3LYP-D4 in C-PCM water, in PySCF, 2 runs (68 to 71 atoms): 971 to 3,748 s each on 32 vCPUs (AMD EPYC)."]}